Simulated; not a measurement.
{"formula": "LuPtBi", "space_group": "F-43m", "property": "relaxed structure and ground state", "method": {"name": "rev-vdW-DF2", "program": "VASP 6.6.1", "in_general": "The crystal is relaxed with density functional theory in VASP, a plane-wave PAW code, using rev-vdW-DF2, a nonlocal van der Waals functional, with spin. DFT starts from a learned potential's guess (PET-MAD or PET-OMat) where that lies near the starting structure, and from the starting structure too where the guess goes far. A few collinear magnetic orders are tried wherever a moment survives, and the relaxation keeps the starting symmetry unless such an order lowers it. All this is at 0 K, for perfectly ordered crystals, without zero-point energy, spin–orbit coupling or a Hubbard U. VASP gives the energies, forces and stresses, and our own optimiser moves the atoms and the cell, with the stress corrected for the finite cutoff."}, "structure": {"cell": {"a": 6.635}, "sites": [["Lu", "4a", 0, 0, 0], ["Pt", "4c", 0.25, 0.25, 0.25], ["Bi", "4b", 0.5, 0.5, 0.5]], "relaxed_in": "rev-vdW-DF2", "starting_structure": "a calculated one from the Materials Project", "before_relaxation": {"space_group": "F-43m", "cell": {"a": 6.612}, "sites": [["Lu", "4a", 0, 0, 0], ["Pt", "4c", 0.25, 0.25, 0.25], ["Bi", "4b", 0.5, 0.5, 0.5]]}}, "values": {"volume_Å3_per_atom": 24.34, "density_g_per_cm3": 13.17, "formation_energy_eV_per_atom": -0.956, "band_gap_eV": 0.0, "magnetic_order": "none"}, "notes_on_the_results": {"notes": ["Relaxed LuPtBi: space group F-43m, 3 atoms in the primitive cell, 24.34 Å³ per atom, 13.17 g/cm³", "Neighbours: Lu has 4 Pt at 2.87 Å and 6 Bi at 3.32 Å. Pt has 4 Bi at 2.87 Å and 4 Lu at 2.87 Å. Bi has 4 Pt at 2.87 Å and 6 Lu at 3.32 Å.", "Formation energy: −0.956 eV per atom, from hcp Lu (space group P6_3/mmc), fcc Pt (space group Fm-3m) and rhombohedral Bi (space group R-3m).", "Magnetism: no moments. No lower state came from starting with parallel spins.", "Band gap (rev-vdW-DF2): none, as the valence and conduction bands overlap, by at least 0.22 eV. The density of states at the Fermi level, averaged over about 0.1 eV, is 0.05 per eV per atom."]}, "run_times": {"this_calculation": ["VASP, rev-vdW-DF2 single point, 3 runs (3 atoms, light settings): from 18 s (7×7×7 k-mesh) to 33 s (7×7×7 k-mesh, spin-polarised) on 16 vCPUs, summing to 71 s.", "The learned potential PET-OMat, finite-difference Hessian to precondition DFT's relaxation, 2 runs (3 atoms): 6 to 9 s each on 4 vCPUs (AMD EPYC).", "VASP, rev-vdW-DF2 relaxation, 2 runs (3 atoms, 3 steps): 53 s (7×7×7 k-mesh) and 1.7 min (12×12×12 k-mesh) on 16 vCPUs.", "VASP, rev-vdW-DF2 single point with band energies (3 atoms, 9×9×9 k-mesh, bands at 276 k-points): 72 s on 16 vCPUs (AMD EPYC).", "Together these used 80 vCPU-minutes."]}}